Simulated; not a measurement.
{"material": "amorphous Al₈₀B₁₃Ca₇ oxide", "family": "silicate glasses and oxynitrides", "design": {"base": "Al", "second": "Ca", "second_percent": 7, "third": "B", "third_percent": 13, "fourth": null, "fourth_percent": 0, "nitrogen": 0}, "nominal_atomic_percent": {"Al": 32.45, "B": 5.27, "Ca": 2.84, "O": 59.43}, "method": "One cell of this glass, which learned potentials quenched from the melt and DFT then relaxed. One cell's values scatter about the glass's. Springs kept the hot anions from pairing. So fast a quench leaves more disorder than a real glass has, and the composition may really crystallise or unmix. VASP then calculated the cells in r²SCAN+rVV10 at one k-point, without spin. A cell counts as relaxed if no force is over 0.15 eV/Å. A learned potential proposes how the ions follow a strain or a field, and directions in which it slides are pinned. That can leave one cell's modulus a fifth too high. The moduli are Voigt's averages, an upper bound. Neighbours are counted within 1.32 times the cation's usual distance to its three nearest anions, and their means are over the cations. The mean bond length averages each kind of bond's median. The formation energy is from the elements' crystals and molecules, whose runs had their own cutoff and k-meshes, with no correction. The electrons' responses are plain r²SCAN's. The spectrum is of independent electrons on a finer mesh, with the empty bands raised by HSE06's shift. Tauc's line is fitted where α is 30,000 to 200,000 per cm, and no gap is given where it ends well below the cells' lowest transitions. The index is at 633 nm, from ε∞ in a finite field, with that spectrum's dispersion.", "check_against_measurements": {"summary": "Against measurements on dense films and bulk glasses of oxides and oxynitrides, this method's mean error, and its root-mean-square error in a change, were: density 1% low and 5% (45 cases); Young's modulus 18% low and 21% (29 cases); index 1% high and 3% (34 cases); dielectric constant κ 3% low and 37% (76 cases); Tauc gap 13% low and 23% (31 cases, and 1 with no value). Over amorphous materials of all sorts, they were 1% high and 2% for 50 bond lengths, and 1% high and 13% for 53 coordination numbers. No formation energy or thermal conductivity was compared.", "properties": {"density": {"bar": "met", "least_change_taken_as_resolved": "12%"}, "Young's modulus": {"bar": "missed, with an error in a change of 21% (23% among films), against a bar of 11% and 64% for predicting no change", "least_change_taken_as_resolved": "26%"}, "refractive index": {"bar": "missed, with an error in a change of 4.1% among films, against a bar of 3.5% and 19% for predicting no change", "least_change_taken_as_resolved": "7%"}, "dielectric constant κ": {"bar": "missed, with an error in a change of 37% (45% among films), against a bar of 15% and 90% for predicting no change", "least_change_taken_as_resolved": "57%"}, "Tauc gap": {"bar": "missed, with an error in a change of 23%, against a bar of 9% and 39% for predicting no change", "least_change_taken_as_resolved": "26%"}, "mean bond length": {"bar": "missed, with an error in a change of 2.7% among films, against a bar of 2% and 22% for predicting no change", "least_change_taken_as_resolved": "4%"}, "mean coordination number": {"bar": "missed, with an error in a change of 13% (15% among films), against a bar of 10% and 69% for predicting no change", "least_change_taken_as_resolved": "17%"}}}, "atoms_in_the_cell": {"Al": 33, "B": 5, "Ca": 3, "O": 60}, "density_g_per_cm3": 2.969, "youngs_modulus_gpa": 138.756, "mean_coordination": 4.537, "mean_bond_length_angstrom": 1.839, "formation_energy_ev_per_atom": -3.16, "bulk_modulus_gpa": 104.805, "shear_modulus_gpa": 54.229, "failures": [], "structure_from_the_learned_potential": {"cubic_cell_side_angstrom": 10.441, "positions_angstrom": {"Al": [[4.498, 3.87, 5.198], [2.918, 7.529, 7.101], [1.461, 3.12, 4.824], [9.721, 4.627, 4.299], [5.478, 0.858, 4.089], [4.982, 6.038, 2.621], [0.379, 1.363, 8.453], [0.394, 8.93, 2.023], [7.3, 9.715, 5.53], [8.696, 0.341, 3.111], [5.216, 1.573, 6.91], [8.161, 2.679, 1.161], [6.839, 3.084, 9.232], [7.344, 0.022, 0.124], [1.69, 0.927, 0.786], [10.318, 3.613, 10.262], [9.184, 7.918, 4.475], [5.564, 8.453, 0.419], [0.803, 8.621, 9.365], [8.768, 7.636, 10.236], [1.885, 5.638, 8.741], [2.982, 4.353, 0.693], [4.445, 4.652, 8.154], [10.006, 6.824, 7.11], [8.116, 1.265, 7.542], [5.735, 8.996, 7.585], [9.886, 4.043, 7.315], [6.805, 5.441, 0.333], [4.955, 1.264, 0.882], [3.337, 9.566, 9.717], [2.529, 7.218, 1.018], [4.117, 8.385, 4.834], [9.008, 9.259, 7.594]], "B": [[0.908, 1.193, 3.226], [3.065, 1.883, 7.599], [7.307, 4.649, 3.017], [4.677, 3.109, 2.47], [0.673, 3.457, 2.061]], "Ca": [[1.667, 10.2, 6.15], [1.961, 6.274, 4.081], [6.725, 6.397, 5.935]], "O": [[1.217, 0.024, 2.359], [10.045, 8.585, 0.494], [9.824, 8.279, 6.123], [7.357, 8.629, 0.045], [6.608, 5.717, 3.419], [8.261, 0.901, 1.458], [0.056, 3.797, 5.687], [2.79, 4.133, 5.214], [9.508, 2.333, 7.698], [2.436, 8.782, 8.276], [1.433, 2.218, 2.148], [6.713, 2.319, 7.664], [7.203, 0.396, 4.088], [4.196, 3.196, 1.199], [5.287, 4.748, 6.489], [5.767, 6.674, 1.06], [4.52, 9.916, 4.238], [3.768, 8.373, 0.601], [2.456, 8.166, 5.466], [1.707, 1.423, 4.449], [7.075, 4.118, 1.69], [9.48, 9.124, 3.197], [5.166, 1.824, 2.636], [5.947, 4.599, 9.368], [9.991, 1.37, 3.555], [9.748, 3.336, 1.561], [8.378, 6.003, 0.036], [4.258, 6.952, 3.885], [1.574, 6.926, 9.978], [0.378, 4.487, 8.772], [3.44, 0.865, 0.115], [3.547, 6.163, 7.982], [1.497, 7.643, 2.35], [6.047, 0.024, 6.591], [7.477, 8.175, 4.714], [8.895, 5.467, 6.939], [0.596, 1.899, 10.088], [4.749, 8.012, 6.499], [4.065, 2.849, 7.726], [3.65, 0.683, 7.293], [6.393, 1.89, 0.008], [4.692, 4.121, 3.36], [0.162, 10.097, 8.106], [0.747, 4.089, 3.374], [1.254, 4.227, 0.949], [1.262, 6.461, 7.228], [8.462, 3.271, 9.914], [8.195, 4.004, 3.799], [1.726, 2.012, 7.511], [8.103, 0.173, 8.926], [7.368, 8.414, 7.319], [1.642, 9.804, 10.36], [3.06, 4.419, 9.437], [3.378, 5.768, 1.661], [8.64, 0.12, 6.335], [5.788, 10.143, 1.073], [9.91, 6.349, 4.272], [5.065, 9.213, 9.157], [9.66, 7.806, 8.62], [5.108, 2.179, 5.247]]}}, "structure_relaxed_by_dft": {"cubic_cell_side_angstrom": 10.424, "positions_angstrom": {"Al": [[4.501, 3.871, 5.188], [2.914, 7.52, 7.085], [1.465, 3.119, 4.844], [9.701, 4.609, 4.296], [5.466, 0.863, 4.075], [4.972, 6.028, 2.617], [0.375, 1.363, 8.446], [0.401, 8.921, 2.012], [7.283, 9.699, 5.509], [8.685, 0.342, 3.106], [5.206, 1.567, 6.901], [8.146, 2.67, 1.159], [6.829, 3.075, 9.213], [7.329, 0.014, 0.119], [1.698, 0.931, 0.785], [10.295, 3.619, 10.253], [9.169, 7.905, 4.457], [5.552, 8.433, 0.422], [0.8, 8.609, 9.347], [8.756, 7.614, 10.216], [1.883, 5.63, 8.718], [2.977, 4.341, 0.682], [4.439, 4.645, 8.133], [9.989, 6.817, 7.096], [8.102, 1.261, 7.521], [5.722, 8.978, 7.569], [9.857, 4.036, 7.312], [6.795, 5.428, 0.333], [4.949, 1.263, 0.877], [3.327, 9.548, 9.694], [2.521, 7.198, 1.018], [4.101, 8.374, 4.818], [8.983, 9.244, 7.587]], "B": [[0.921, 1.196, 3.224], [3.059, 1.881, 7.599], [7.289, 4.637, 3.023], [4.676, 3.111, 2.458], [0.676, 3.462, 2.065]], "Ca": [[1.634, 10.167, 6.134], [1.951, 6.264, 4.085], [6.744, 6.378, 5.94]], "O": [[1.235, 0.023, 2.361], [10.02, 8.572, 0.494], [9.81, 8.268, 6.106], [7.341, 8.603, 0.033], [6.598, 5.715, 3.419], [8.256, 0.892, 1.45], [0.054, 3.794, 5.69], [2.794, 4.134, 5.232], [9.489, 2.327, 7.686], [2.42, 8.769, 8.256], [1.443, 2.22, 2.146], [6.701, 2.31, 7.646], [7.189, 0.401, 4.072], [4.201, 3.195, 1.182], [5.292, 4.749, 6.475], [5.764, 6.664, 1.065], [4.507, 9.903, 4.224], [3.757, 8.352, 0.598], [2.442, 8.157, 5.453], [1.715, 1.424, 4.458], [7.056, 4.105, 1.69], [9.475, 9.119, 3.193], [5.164, 1.824, 2.627], [5.935, 4.59, 9.354], [9.981, 1.371, 3.549], [9.724, 3.339, 1.569], [8.374, 5.978, 0.026], [4.238, 6.939, 3.875], [1.568, 6.914, 9.959], [0.374, 4.483, 8.759], [3.439, 0.862, 0.103], [3.549, 6.159, 7.965], [1.491, 7.626, 2.349], [6.034, 0.02, 6.573], [7.462, 8.165, 4.694], [8.871, 5.464, 6.935], [0.595, 1.902, 10.079], [4.731, 8.005, 6.482], [4.068, 2.847, 7.716], [3.642, 0.676, 7.294], [6.388, 1.875, 10.423], [4.688, 4.123, 3.355], [0.154, 10.08, 8.103], [0.754, 4.083, 3.384], [1.25, 4.235, 0.95], [1.261, 6.447, 7.204], [8.449, 3.259, 9.895], [8.169, 3.98, 3.812], [1.717, 2.016, 7.504], [8.086, 0.162, 8.901], [7.354, 8.391, 7.306], [1.637, 9.783, 10.354], [3.045, 4.406, 9.408], [3.381, 5.751, 1.649], [8.624, 0.115, 6.317], [5.779, 10.122, 1.075], [9.874, 6.331, 4.257], [5.055, 9.192, 9.14], [9.647, 7.793, 8.603], [5.099, 2.178, 5.238]]}}, "run_times": ["melt and quench on the learned potential PET-MAD-S 1.6 (with VASP's single points, to correct its pressure), 6 runs (99 to 101 atoms): 5,786 to 6,573 s each on 4 vCPUs (AMD EPYC).", "r²SCAN+rVV10 relaxation in VASP, 6 runs (99 to 101 atoms): 231 to 392 s each on 16 vCPUs (AMD EPYC, Intel Xeon).", "r²SCAN response to a field in VASP, 4 runs (101 atoms): 1,016 to 1,259 s each on 16 vCPUs (AMD EPYC).", "r²SCAN+rVV10 force constants in VASP, 4 runs (101 atoms): 493 to 811 s each on 16 vCPUs (AMD EPYC, Intel Xeon).", "r²SCAN+rVV10 elastic constants in VASP, 6 runs (99 to 101 atoms): 692 to 1,390 s each on 16 vCPUs (AMD EPYC, Intel Xeon).", "HSE06 levels in VASP, 4 runs (101 atoms): 96 to 185 s each on 16 vCPUs (AMD EPYC, Intel Xeon).", "r²SCAN optical spectrum in VASP, 4 runs (101 atoms): 409 to 572 s each on 16 vCPUs (AMD EPYC)."]}